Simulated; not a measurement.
{"formula": "BaSb2F12", "space_group": "P-1", "property": "second-order optical susceptibility", "method": {"name": "the symmetry of the structure as r²SCAN+rVV10 relaxed it, within 0.03 Å", "program": "dft", "known_error": "It is exact for that structure, but the relaxation can lose a weak distortion, and can't find one that the starting structure's symmetry forbids."}, "notes": ["The values leave out spin–orbit coupling.", "The remaining notes are on the crystal's structure and ground state.", "The gap of a halide in r²SCAN+rVV10 is typically 25 to 35% too narrow, by our tests."], "structure": {"cell": {"a": 4.916, "b": 4.924, "c": 8.864, "alpha": 101.96, "beta": 91.98, "gamma": 96.94}, "sites": [["Ba", "1a", 0, 0, 0], ["Sb", "2i", 0.4023, 0.3105, 0.7181], ["F", "2i", 0.1253, 0.4637, 0.8501], ["F", "2i", 0.1724, 0.9657, 0.7027], ["F", "2i", 0.2405, 0.4017, 0.547], ["F", "2i", 0.3116, 0.8524, 0.3812], ["F", "2i", 0.3781, 0.336, 0.2176], ["F", "2i", 0.4593, 0.7797, 0.092]], "relaxed_in": "r²SCAN+rVV10", "starting_structure": "a calculated one from the Materials Project"}, "values": {"powder_d_pm_per_V": 0.0, "largest_d_with_pump_and_harmonic_polarised_alike_pm_per_V": 0.0}, "ground_state": {"method": "r²SCAN+rVV10", "program": "dft", "energy_above_hull_meV_per_atom": 0, "magnetic_order": "none"}, "notes_on_the_results": {"notes": ["It is zero, since the crystal has an inversion centre.", "The remaining notes are on the crystal's structure and ground state.", "The crystal's relaxation began in space group P1 with 15 atoms in the primitive cell, and ended within 0.03 Å of the higher symmetry of space group P-1."]}}